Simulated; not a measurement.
{"molecule": "NbCl4", "what": "How niobium tetrachloride ionises, takes up an electron and breaks into ions, in the gas", "formula": "Cl4Nb", "about": "Each species is calculated as one molecule in vacuum, in its lowest form found. Molecules are chosen to fill series, and some have never been made.", "series": ["The ions of MCl4, in the gas", "The ions of NbX4, in the gas", "The ions of NbF₄₋ₙClₙ, in the gas", "The ions of NbClₙ, in the gas", "Ions by the loss of Cl from MCl4, in the gas", "Ions by the loss of X from NbX4, in the gas", "Ions by the loss of Cl from NbF₄₋ₙClₙ, in the gas", "Ions by the loss of Cl from NbClₙ, in the gas"], "method": {"program": "PySCF 2.15.1, with density fitting. Our own code converges most of its orbitals, by direct minimisation, moves the atoms, and does some of its sums in a faster order.", "structures": "Relaxed in ωB97X-D3(BJ) and def2-TZVP (def2-SVP on C and H past 12 atoms), with core potentials beyond Kr, and with diffuse s and p functions for an anion. Differences of its forces gave the harmonic vibrations. Hirshfeld's charges and spins rest on spherical, spin-restricted Hartree–Fock atoms in their ground configurations, with fractional fillings.", "search": "A neutral's shapes, conformers and spins were searched with the learned potential OrbMol-v2, and then with DFT. Each ion was relaxed in its likely spins, first in def2-SVP, from the neutral's structure, from forms that the potential proposed and, with up to 8 atoms, from stretched and bent ones. It's the lowest form that any start reached, even if its bonds changed. Other isomers weren't searched for, and may lie lower.", "energies": "Differences of single points on those structures, with all electrons and scalar relativity (X2C), in x2c-TZVPPall with diffuse s, p and d functions (on H, x2c-TZVPall with a diffuse s). Each electronic state is the lowest found in ωB97X-D3(BJ), and the other methods start from it. Open shells are unrestricted, and so is a singlet where that was found to lower it. The main method is ωB97M-V, whose VV10 term is added after convergence, and B2GP-PLYP is a double hybrid. Each species has the spin that is lowest in ωB97M-V, unless all three other functionals put another lower. PBE0, and r²SCAN more so, tend to spread a hole or an extra electron too widely, which makes such ions too stable. An anion counts only if it holds its electron, in ωB97M-V and at its own structure, since the energy of one that doesn't depends on the basis.", "CCSD(T)": "On BHandHLYP's determinant of the same state, in x2c-QZVPPall with diffuse s to f functions (on H, x2c-TZVPPall with diffuse s and p). The empty orbitals are cut to the natural ones with fillings over about 10⁻⁴, and MP2 adds the rest. The valence is correlated, with the outer core of groups 1 to 12 and the filled d shell of groups 13 and 14. It isn't extrapolated to a complete basis.", "shared_terms": "Every method's value includes the same spin–orbit shift, from two-component X2C with Boettger's screening, in a split-valence basis, with 30% exact and 70% non-collinear Slater exchange, whose spin part is scaled where a transition metal's spin would otherwise change. In tests that scaling itself lowered a state by up to 0.14 eV (2% of an ionisation energy), and which states had it isn't recorded. The shift can also miss much of a degenerate level's lowering, which matters most in small radicals of heavy metals. Adiabatic values and thresholds are for 0 K, with the same unscaled zero-point energies. Vertical ones have none. An affinity is positive where the anion lies below the neutral.", "neutrals_whose_search_was_refined_in_PBE0-D3(BJ)_in_dft": ["NbCl4", "NbCl3"]}, "checks_against_measurements": ["On 24 measured vertical ionisation energies of transition metals' compounds (d⁰ and d¹⁰ halides and oxides, metallocenes and two carbonyls), ωB97M-V is off by a mean of 0.22 eV (2.3%), which passes the limit of 5% that was set beforehand, as do its trends. It had no case like this one, so this counts as unchecked.", "On 23 measured adiabatic ionisation energies of transition metals' compounds (small oxides, carbonyls, Cp compounds and three monofluorides), ωB97M-V is off by a mean of 0.22 eV (2.9%), which passes the limit of 5% that was set beforehand, as do its trends. It had no case like this one, so this counts as unchecked.", "On 36 measured adiabatic electron affinities of transition metals' compounds (mostly oxides and carbonyls, with only two halides), ωB97M-V is off by a mean of 0.20 eV (9.8%), which passes the limit of 12% that was set beforehand, as do its trends. It had no case like this one, so this counts as unchecked.", "On 14 measured vertical detachment energies (two thirds of them of metal halides' closed-shell anions), ωB97M-V is off by a mean of 0.13 eV (2.7%), but that is too few to judge. It gave no value for 1 more. Its mean signed error is -2.0%, and its largest is 0.22 eV. Its differences between related molecules are 17% off, and 5 of the 5 that are clearly not zero have the right sign. The other methods' mean errors are PBE0-D3(BJ) 11.1% on 14, r²SCAN-D4 15.0% on 14, B2GP-PLYP-D3(BJ) 5.4% on 14, CCSD(T) 1.2% on 14.", "On 16 measured thresholds of dissociative ionisation (of halomethanes, three hydrides and three carbonyls), ωB97M-V is off by a mean of 0.25 eV (2.1%), which passes the limit of 3% that was set beforehand, as do its trends. It had no case like this one, so this counts as unchecked.", "Vertical affinities and the other thresholds have no check of their own."], "check_of_the_search": "120 of these molecules, of up to 25 atoms, were drawn at random and calculated again from other starts, with twice the search. Of 63 main-group ones, 59 kept their ionisation energies and adiabatic affinity within 0.05 eV (about 0.5% of an ionisation energy), and in 1 a value changed by over 0.2 eV or only one search found the ion. Of 57 with a transition metal, 54 kept their ionisation energies and adiabatic affinity within 0.05 eV (about 0.5% of an ionisation energy), and in none a value changed by over 0.2 eV or only one search found the ion.", "check_in_a_second_code": "Psi4 1.11 repeated ωB97M-V's single points for 56 small molecules drawn at random, from its own first guess and with no search for the electronic state. Of 99 adiabatic ionisation energies and affinities, 88 agree within 0.02 eV (about 0.2% of an ionisation energy, or 1% of an affinity), and 9 differ by over 0.1 eV. In 8 of those Psi4's total energies are the higher, as they would be if it stopped in a higher state. The median difference is 0.3 meV. ", "ionisation": {"vertical_ionisation_energy": {"eV": {"ωB97M-V": 8.18, "PBE0-D3(BJ)": 8.03, "r²SCAN-D4": 7.75, "B2GP-PLYP-D3(BJ)": 7.8, "CCSD(T)": 7.93}, "agreement": "They agree on its sign, and span 0.43 eV (5% of ωB97M-V's).", "of_which_eV": {"spin–orbit": 0.0}}, "adiabatic_ionisation_energy": {"eV": {"ωB97M-V": 7.92, "PBE0-D3(BJ)": 7.77, "r²SCAN-D4": 7.59, "B2GP-PLYP-D3(BJ)": 7.62, "CCSD(T)": 7.74}, "agreement": "They agree on its sign, and span 0.33 eV (4% of ωB97M-V's).", "of_which_eV": {"zero-point": 0.03, "spin–orbit": 0.0}}, "the_ion's_relaxation_from_the_neutral's_structure_in_ωB97M-V_eV": -0.29, "the_orbital_that_is_emptied_in_ωB97M-V": {"percent_on": {"Nb 4d": 64, "Cl 3p": 29, "beyond the free atoms' filled and partly filled shells": 6}, "rms_radius_Å": 1.6, "without_that_electron_it_is_a": "singlet"}}, "attachment": {"vertical_electron_affinity": {"eV": {"ωB97M-V": 2.21, "PBE0-D3(BJ)": 2.16, "r²SCAN-D4": 2.0, "B2GP-PLYP-D3(BJ)": 2.06, "CCSD(T)": 2.12}, "agreement": "They agree on its sign, and span 0.21 eV (10% of ωB97M-V's).", "of_which_eV": {"spin–orbit": 0.0}}, "adiabatic_electron_affinity": {"eV": {"ωB97M-V": 2.69, "PBE0-D3(BJ)": 2.55, "r²SCAN-D4": 2.42, "B2GP-PLYP-D3(BJ)": 2.5, "CCSD(T)": 2.58}, "agreement": "They agree on its sign, and span 0.27 eV (10% of ωB97M-V's).", "of_which_eV": {"zero-point": 0.03, "spin–orbit": 0.0}}, "anion's_vertical_detachment_energy": {"eV": {"ωB97M-V": 3.04, "PBE0-D3(BJ)": 2.93, "r²SCAN-D4": 2.74, "B2GP-PLYP-D3(BJ)": 2.85, "CCSD(T)": 2.92}, "agreement": "They agree on its sign, and span 0.30 eV (10% of ωB97M-V's).", "of_which_eV": {"spin–orbit": 0.0}}, "the_ion's_relaxation_from_the_neutral's_structure_in_ωB97M-V_eV": -0.45, "the_extra_electron's_orbital_in_the_relaxed_anion_in_ωB97M-V": {"percent_on": {"Nb 4d": 70, "Cl 3p": 24, "beyond the free atoms' filled and partly filled shells": 7}, "rms_radius_Å": 1.6, "without_that_electron_it_is_a": "doublet"}}, "breaking": {"a_threshold_is": "The least energy that an electron has to bring, for two parts at rest in their lowest forms. An ion can appear later than that, since no barrier or rate of breaking is calculated, and attachment happens only at the molecule's resonances, which aren't calculated either. A negative threshold means that the step gives out energy. To break a bond into neutrals or an ion pair, an electron usually has to excite the molecule first, which can take several eV more than the energy given. Only the breaks that are listed were calculated, and another, such as one within a ligand or the loss of H2 or HX, may need less.", "breaks": [{"parts": [{"species": "NbCl3", "name": "niobium trichloride", "spins": {"NbCl3": "triplet", "NbCl3⁺": "doublet", "NbCl3⁻": "quartet"}, "in_ωB97M-V_eV": {"adiabatic ionisation energy": 8.1, "adiabatic electron affinity": 2.17}}, {"species": "Cl", "name": "chlorine atom", "spins": {"Cl": "doublet", "Cl⁺": "triplet", "Cl⁻": "singlet"}, "in_ωB97M-V_eV": {"adiabatic ionisation energy": 12.99, "adiabatic electron affinity": 3.59}}], "thresholds": [{"bond dissociation energy at 0 K": "NbCl4 → NbCl3 + Cl", "eV": {"ωB97M-V": 4.06, "PBE0-D3(BJ)": 4.12, "r²SCAN-D4": 4.25, "B2GP-PLYP-D3(BJ)": 4.18, "CCSD(T)": 4.09}, "agreement": "They agree on its sign, and span 0.19 eV (5% of ωB97M-V's).", "of_which_eV": {"zero-point": -0.05, "spin–orbit": -0.04}}, {"dissociative ionisation": "e⁻ + NbCl4 → NbCl3⁺ + Cl + 2 e⁻", "eV": {"ωB97M-V": 12.16, "PBE0-D3(BJ)": 12.13, "r²SCAN-D4": 12.11, "B2GP-PLYP-D3(BJ)": 12.09, "CCSD(T)": 12.08}, "agreement": "They agree on its sign, and span 0.08 eV (1% of ωB97M-V's).", "of_which_eV": {"zero-point": -0.03, "spin–orbit": -0.04}, "dissociation_energy_of_NbCl4⁺_into_these_in_ωB97M-V_eV": 4.24}, {"dissociative ionisation": "e⁻ + NbCl4 → NbCl3 + Cl⁺ + 2 e⁻", "eV": {"ωB97M-V": 17.04, "PBE0-D3(BJ)": 17.1, "r²SCAN-D4": 17.28, "B2GP-PLYP-D3(BJ)": 17.07, "CCSD(T)": 16.99}, "agreement": "They agree on its sign, and span 0.29 eV (2% of ωB97M-V's).", "of_which_eV": {"zero-point": -0.05, "spin–orbit": -0.02}, "dissociation_energy_of_NbCl4⁺_into_these_in_ωB97M-V_eV": 9.12}, {"dissociative attachment": "e⁻ + NbCl4 → NbCl3⁻ + Cl", "eV": {"ωB97M-V": 1.89, "PBE0-D3(BJ)": 2.01, "r²SCAN-D4": 2.23, "B2GP-PLYP-D3(BJ)": 2.13, "CCSD(T)": 1.98}, "agreement": "They agree on its sign, and span 0.34 eV (18% of ωB97M-V's).", "of_which_eV": {"zero-point": -0.06, "spin–orbit": -0.04}, "dissociation_energy_of_NbCl4⁻_into_these_in_ωB97M-V_eV": 4.58}, {"dissociative attachment": "e⁻ + NbCl4 → NbCl3 + Cl⁻", "eV": {"ωB97M-V": 0.47, "PBE0-D3(BJ)": 0.6, "r²SCAN-D4": 0.68, "B2GP-PLYP-D3(BJ)": 0.68, "CCSD(T)": 0.57}, "agreement": "They agree on its sign, and span 0.21 eV (45% of ωB97M-V's).", "of_which_eV": {"zero-point": -0.05, "spin–orbit": 0.0}, "dissociation_energy_of_NbCl4⁻_into_these_in_ωB97M-V_eV": 3.16}, {"ion pair": "e⁻ + NbCl4 → NbCl3⁺ + Cl⁻ + e⁻", "eV": {"ωB97M-V": 8.57, "PBE0-D3(BJ)": 8.61, "r²SCAN-D4": 8.54, "B2GP-PLYP-D3(BJ)": 8.58, "CCSD(T)": 8.55}, "agreement": "They agree on its sign, and span 0.07 eV (1% of ωB97M-V's).", "of_which_eV": {"zero-point": -0.03, "spin–orbit": 0.0}}]}], "notes": ["In ωB97M-V the lowest dissociative ionisation here is e⁻ + NbCl4 → NbCl3⁺ + Cl + 2 e⁻, at 12.16 eV. It's the lowest in the other methods too.", "In ωB97M-V the lowest dissociative attachment here is e⁻ + NbCl4 → NbCl3 + Cl⁻, at 0.47 eV. It's the lowest in the other methods too."]}, "structures": [{"species": "NbCl4", "spin": "doublet", "⟨S²⟩_in_ωB97M-V": 0.75, "in_ωB97X-D3(BJ)": {"parts": [{"part": "Nb", "count": 1, "Hirshfeld_charge_e": 0.67, "Hirshfeld_spin": 0.79}, {"part": "Cl", "count": 4, "distances_Å": {"Nb–Cl": 2.262}, "Hirshfeld_charge_e": -0.17, "Hirshfeld_spin": 0.05}], "angles_degrees": {"Cl–Nb–Cl": [106, 117]}, "zero_point_energy_eV": 0.138, "harmonic_wavenumbers_cm⁻¹": "83 85 89 112 112 405 427 456 458", "atoms_Å": "Nb 0.000 0.000 0.000; Cl 0.582 -2.025 -0.823; Cl -2.190 0.336 0.455; Cl 0.527 1.499 -1.610; Cl 1.081 0.191 1.978"}}, {"species": "NbCl4⁺", "spin": "singlet", "starts_relaxed": {"by the learned potential": 24, "by DFT": 8}, "in_ωB97X-D3(BJ)": {"parts": [{"part": "Nb", "count": 1, "Hirshfeld_charge_e": 0.87}, {"part": "Cl", "count": 4, "distances_Å": {"Nb–Cl": 2.187}, "Hirshfeld_charge_e": 0.03}], "angles_degrees": {"Cl–Nb–Cl": [109, 110]}, "zero_point_energy_eV": 0.166, "harmonic_wavenumbers_cm⁻¹": "126 126 131 132 132 463 523 523 523", "atoms_Å": "Nb 0.000 0.000 0.000; Cl 0.436 -2.003 -0.762; Cl -2.146 0.186 0.380; Cl 0.607 1.489 -1.482; Cl 1.099 0.330 1.862"}}, {"species": "NbCl4⁻", "spin": "triplet", "⟨S²⟩_in_ωB97M-V": 2.01, "spins_relaxed": ["singlet", "triplet"], "electronic_energies_of_other_low_spins_over_this_one_eV": {"singlet": {"ωB97M-V": 0.32, "PBE0-D3(BJ)": 0.37, "r²SCAN-D4": 0.44, "B2GP-PLYP-D3(BJ)": 0.37, "note": "This is a mixture of spins (⟨S²⟩ is 1.00 in ωB97M-V), so the pure singlet's gap may differ much. It's probably about twice as large."}}, "starts_relaxed": {"by the learned potential": 40, "by DFT": 16}, "in_ωB97X-D3(BJ)": {"parts": [{"part": "Nb", "count": 1, "Hirshfeld_charge_e": 0.45, "Hirshfeld_spin": 1.62}, {"part": "Cl", "count": 4, "distances_Å": {"Nb–Cl": 2.368}, "Hirshfeld_charge_e": -0.36, "Hirshfeld_spin": 0.09}], "angles_degrees": {"Cl–Nb–Cl": [109, 110]}, "zero_point_energy_eV": 0.112, "harmonic_wavenumbers_cm⁻¹": "61 64 87 87 89 332 364 364 364", "atoms_Å": "Nb 0.000 0.000 0.000; Cl 0.523 -2.156 -0.828; Cl -2.326 0.152 0.418; Cl 0.623 1.630 -1.601; Cl 1.190 0.383 2.012"}}], "run_times": ["ωB97X-D3(BJ) relaxations of a neutral species, with its vibrations, and its single points in four functionals and with spin–orbit coupling, and its ions at that structure, its Hartree–Fock orbitals and its dipole in small fields, in PySCF (5 atoms): 630 s on 8 vCPUs (AMD EPYC).", "CCSD(T) in a quadruple-zeta basis, in PySCF, 12 runs (4 to 5 atoms): 268 to 3,658 s each on 16 vCPUs (AMD EPYC, Intel Xeon).", "search over the ions' shapes, conformers and spins, with the learned potential OrbMol-v2, 2 runs (4 to 5 atoms): 20 to 23 s each on 4 vCPUs (AMD EPYC).", "ωB97X-D3(BJ) relaxations of a cation, with its vibrations, and its single points in four functionals and with spin–orbit coupling, in PySCF (5 atoms): 437 s on 8 vCPUs (AMD EPYC).", "ωB97X-D3(BJ) relaxations of an anion, with its vibrations, and its single points in four functionals and with spin–orbit coupling, in PySCF (5 atoms): 1,121 s on 8 vCPUs (AMD EPYC).", "ωB97X-D3(BJ) relaxations of a neutral species, with its vibrations, and its single points in four functionals and with spin–orbit coupling, and its ions at that structure, its Hartree–Fock orbitals and its dipole in small fields, in PySCF, 2 runs (1 to 4 atoms): 20 to 799 s each on 4 vCPUs (AMD EPYC).", "ωB97X-D3(BJ) relaxations of a cation, with its vibrations, and its single points in four functionals and with spin–orbit coupling, in PySCF, 2 runs (1 to 4 atoms): 14 to 375 s each on 4 vCPUs (AMD EPYC).", "ωB97X-D3(BJ) relaxations of an anion, with its vibrations, and its single points in four functionals and with spin–orbit coupling, in PySCF, 2 runs (1 to 4 atoms): 13 to 835 s each on 4 vCPUs (AMD EPYC).", "CCSD(T) in a quadruple-zeta basis, in PySCF, 3 runs (1 atoms): 6 to 10 s each on 4 vCPUs (AMD EPYC)."]}